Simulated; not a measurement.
{"formula": "Cs4PbCl6", "space_group": "R-3c", "property": "effective masses", "method": {"name": "r²SCAN+rVV10 without spin–orbit coupling or phonons, as the bare bands' conductivity masses, averaged over each edge's carriers at 300 K", "program": "The DFT code and BoltzTraP2 26.3.1"}, "notes": ["A carrier's mass is the harmonic mean over directions.", "The distance to the next band is the least at one k-point, among the states within 0.1 eV of the edge.", "Spin–orbit coupling on its heavy atoms can change the masses markedly.", "Coordinates of k are in the reciprocal axes of the conventional cell.", "The remaining notes are on the crystal's structure and ground state.", "Without spin–orbit coupling, the gap in r²SCAN+rVV10 of a halide of Tl or Pb is typically about 10% too narrow.", "With spin–orbit coupling a gap in r²SCAN+rVV10 is usually too narrow, so it needn't be nearer the real one than the gap without."], "caution": "Some of these results are doubtful; see the notes after them.", "structure": {"cell": {"a": 13.037, "c": 16.576}, "sites": [["Cs", "6a", 0, 0, 0.25], ["Cs", "18e", 0.3738, 0, 0.25], ["Pb", "6b", 0, 0, 0], ["Cl", "36f", 0.0278, 0.1928, 0.3986]], "relaxed_in": "r²SCAN+rVV10", "starting_structure": "a calculated one from the Materials Project"}, "values": {"electron_mass_mₑ": 1.1, "electron_masses_by_direction_mₑ": {"in the ab plane": 1.1, "along c": 0.91}, "electron_density_of_states_mass_mₑ": 1.0, "effective_density_of_conduction_states_at_300_K_per_cm3": 2.6e+19, "conduction_bottom_at": "Γ", "distance_to_the_next_conduction_band_eV": 0.26, "hole_mass_mₑ": 9.7, "hole_masses_by_direction_mₑ": {"in the ab plane": 8.1, "along c": 16}, "hole_density_of_states_mass_mₑ": 12, "effective_density_of_valence_states_at_300_K_per_cm3": 1e+21, "valence_top_at": "near k = (0, 0, 1.3)", "distance_to_the_next_valence_band_eV": 0.0}, "ground_state": {"method": "r²SCAN+rVV10", "program": "dft", "energy_above_hull_meV_per_atom": 0, "magnetic_order": "none"}, "notes_on_the_results": {"notes": ["With spin–orbit coupling the conduction bottom is at a point near k = (0, 0, 1.37), so the electrons' masses may differ from these."], "on_the_method": {"known_error": "We have no test on bands as narrow as its holes', whose masses depend strongly on the functional, and whose real carriers often hop as small polarons."}}, "run_times": {"this_property": ["r²SCAN+rVV10 single point with band energies, 5 runs (22 atoms, 3×3×3 k-mesh): from 10 s (bands at 14 k-points) to 94 s (bands at 320 k-points) on 16 vCPUs (AMD EPYC), summing to 3.3 min.", "r²SCAN+rVV10 single point with band energies (22 atoms, 3×3×3 k-mesh, bands at 1 k-point): 24 s on 4 vCPUs (AMD EPYC).", "BoltzTraP2, band interpolation and Boltzmann transport (22 atoms, 8 bands, 147 irreducible k-points): 3 s on 4 vCPUs (Intel Xeon).", "Together these used 55 vCPU-minutes."]}}